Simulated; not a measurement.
{"title": "H₂O breaking the Si–O back bond of (*O)₂Si(OH)₂, with a second H₂O as the proton's relay, on amorphous SiO₂ with 1.4 free OH per nm² (after 1 H₂O), at site 1", "sort": "cleavage of a back bond", "process": "chemical etching, by neutral molecules or atoms in a vacuum, with no ions, light or solvent", "equation": "(*O)₂Si(OH)₂ + H₂O(g) + H₂O(g) → (*O)Si(OH)₃ + *OH + H₂O(g)", "notation": "A star marks an atom that is bound to the rest of the solid, a dot a dangling bond, and (g) one molecule or atom in the gas.", "surface": "amorphous SiO₂ with 1.4 free OH per nm². The surface had already been through (*O)₃Si(OH) + H₂O(g) → (*O)₂Si(OH)₂ + *OH. Each earlier step gave the lowest such product that a search found, whatever its barrier. The values are those of this slab's site 1 alone, and a glass's other sites can differ widely, even with the same formula.", "molecules": ["H₂O, water"], "series": [{"series": "A molecule breaks one of a surface atom's bonds (the etchant: H₂O; the surface: amorphous SiO₂ with 1.4 free OH per nm²; the site: 1; the bond: to *O (a back bond); the atom's end groups: (OH)₂; the atom's bonds to the solid: 2; the earlier steps: 1 × H₂O)", "what_changes": "the proton's relay", "here": "H₂O"}, {"series": "A molecule breaks one of a surface atom's bonds (the etchant: H₂O; the proton's relay: H₂O; the atom's end groups: (OH)₂; the atom's bonds to the solid: 2; the earlier steps: 1 × H₂O; the kind of bond: one to the solid)", "what_changes": "the surface and its site, and where an atom has unlike bonds the one that breaks", "here": "amorphous SiO₂ with 1.4 free OH per nm²; site 1; (*O)₂Si(OH)₂; bond to *O (a back bond)"}, {"series": "A molecule breaks one of a surface atom's bonds (the etchant: H₂O; the proton's relay: H₂O; the surface: amorphous SiO₂ with 1.4 free OH per nm²; the site: 1; the atom's end groups at first: (OH); the kind of bond: one to the solid; the earlier steps' gas: H₂O)", "what_changes": "the number of earlier steps on that atom", "here": "1, (*O)₂Si(OH)₂, bond to *O (a back bond)"}], "method": {"slab": "The slab was cut from a glass that the learned potential PET-MAD-S 1.6 quenched from the melt, and that r²SCAN+rVV10 relaxed to zero stress. Its lower part is held, and the cut bonds there are capped with H or OH. That potential chose which silanols to condense, and annealed the top, and r²SCAN+rVV10 then chose among several forms. For this record DFT relaxed all but the 34 held atoms of the slab's 98 (Si₂₉H₁₀O₅₉), in a periodic cell of 12.05 by 12.04 Å at 91° (1.45 nm²) that is 27.5 Å high. The cell's sides and the held atoms' places were set beforehand, with our DFT code, another plane-wave PAW code.", "dft": "Plane-wave PAW DFT in VASP 6.6.1, with a cutoff of 500 eV, the Γ point alone, Gaussian smearing of 0.01 eV and a dipole correction. Each gas is one molecule in a box, at the same cutoff. The PAW datasets are VASP's H_GW, O_GW_new and Si, whose projectors are applied in real space on slabs. Structures were converged on r²SCAN+rVV10's own forces, to 0.03 eV/Å unless a doubt says otherwise, by our optimiser, in which a learned potential only chooses the next point. Each energy is then a single point from a fresh start, with its total moment held at a whole number. Where a closed shell on a slab had orbitals that polarise easily, or a narrow gap, a start with opposed moments was tried too, and a triplet if that won, if the gap was narrow or, in r²SCAN+rVV10, if one atom had filled and empty levels close together. A molecule with a small gap was tried at other total moments. Other methods began from r²SCAN+rVV10's moments, and on a slab kept an open shell's total. The lowest state is given, and that search can miss a lower one. The values in HSE06-D3(BJ), rev-vdW-DF2 and RPBE are such single points on r²SCAN+rVV10's structures, and not those methods' own minima or saddles. RPBE has no dispersion term, so can put a state that dispersion binds, as it does a large adsorbed molecule, far too high. Short launches in RPBE start each run, seed its spins, and print the charges of r²SCAN+rVV10's orbitals, which they then hold still. Their energies and forces, of which VASP can warn, aren't used. HSE06's exact exchange is on VASP's coarser grid (PRECFOCK = Fast), which by an estimate puts about 1% of such cases off by 0.02 to 0.05 eV, or over 10% of a small value.", "search": "Paths were searched with the potential PET-MAD (PET-MAD-S 1.6, learned from r²SCAN without spin), with D3(BJ) added. From 2 choices of reacting atoms it relaxed 179 poses with the bonds half made, tried to climb from 31 of them to saddles, and drove the bonds from 16 other starts, and found 16 paths, repeats included. 4 of the lowest paths were then tried in DFT. The record gives one that runs downhill from the gas if there is one, and otherwise the lowest, preferring those without side reactions. Each saddle has a negative curvature in DFT, and was followed down on both sides. A lower path, or another reaction altogether, may exist. Any barrier between the gas and the path's start wasn't searched for in DFT. Beside those counts, a second search from 37 new starts, with another learned potential, offered DFT two further paths. The lowest product was also sought by a second search, from new starts. Adsorbed forms were then sought again, by 236 relaxations on PET-MAD, this time also keeping those in which a proton passes to a base. DFT relaxed 1 of the new forms, which gave the adsorbed complex.", "clusters": "A value “on a cluster” is the slab's in HSE06-D3(BJ), plus the named method's less HSE06-D3(BJ)'s on H20O11Si5, which is cut from each structure around the reacting atoms, with H on its 14 cut bonds. A gas is its own cluster. Those runs are PySCF's, all-electron and scalar-relativistic (X2C), with density fitting and no counterpoise correction. The functionals are in x2c-TZVPPall with added diffuse functions, and the VV10 and rVV10 terms are evaluated on densities that were converged without them. Whatever the cluster leaves out, such as most of a molecule's binding by dispersion, stays the hybrid's. As a test of the cut, the change from r²SCAN+rVV10 to HSE06-D3(BJ) in the barrier differs by 0.01 eV between cluster and slab, or 0% of that value. In six steps of deposition, ωB97M-V's values on a cluster lay a mean 0.07 eV (6%) from its values on the whole slab in our DFT code, mostly binding more, and 0.19 eV (25%) for one adsorption.", "zero_point_terms": "They are harmonic, from the vibrations of 14 atoms at and around the reacting bonds, with all the others held. DFT's are from central differences of 0.03 Å, which soften the turning of an X–H, so that a free H₂'s or HF's reads up to about 200i cm⁻¹. "}, "known_errors": ["Where 17 saddles from the same search were set against experiments, mostly for small molecules on silicon and metals, r²SCAN+rVV10's energy from the gas was off by 0.38 eV on average (70% of their mean size), and too low in 16. Against seven measured activation energies of eliminations from silanes, halodisilanes and germanes in the gas, r²SCAN+rVV10 with zero-point terms was off by 0.18 eV on average (8%), and missed our mark on the changes between like reactions (0.28 eV off, or about 100% of their mean size). On those molecules ωB97M-V (7%) and CCSD(T) (5%) met our marks. The highest step of one atom's removal didn't predict the measured activation energies of eight whole etches of Si and SiO₂, and missed our mark. Three of those, all by halogens or their atoms, had a stage for which no path to a stable product was found, and the other five were off by 0.8 eV on average (about 80%). These checks, and any counts of repeated searches, are from calculations in our DFT code, another code. The quickest 26 of 28 steps that were searched afresh in both codes had the same sort of outcome, though in one a search found only a part of the path. Their r²SCAN+rVV10 barriers and other energies differed by a mean 0.018 eV (under 2%), and by at most 0.05 eV but for two reaction energies (0.13 and 0.28 eV), whose searches probably found different products. The other 2 weren't compared.", "In a random 44 steps with a whole barrier, a harder search from another seed moved that by a mean 0.04 eV (3%), and lowered no highest saddle by over 0.05 eV, but in two it found only a barrier 0.3 or 0.5 eV (5 or 48%) higher. Of eight with a partial or stray path, it lowered one by 1.05 eV (75% of those barriers' mean). Of 11 with no barrier, it gave a saddle in one. ", "Energies are electronic ones, extrapolated to no smearing, with no zero-point, thermal or entropy terms and no spin–orbit coupling. They hold for this slab and coverage, and the slab's size wasn't varied for this case.", "A lower adsorbed form may still lie nearby. ", "A surface that earlier steps prepared may not be in its lowest form. "], "doubts": ["This is one patch of 1.5 nm² of one glass, whose sites differ from each other and from other patches'. It has strained small rings, and hollows about 5 Å deep. Its two silanols are a vicinal pair, with no hydrogen bond. One top Si is strongly flattened, and may be unusually reactive.", "Some of these results are doubtful; see the notes after them."], "reacting_bonds": {"mechanism_searched": "The reacting Si atom gains OH, and the O atom from which it parts gains H. The proton goes by way of a second H₂O, which takes it and gives up one of its own.", "site_and_mechanism": "by a relay", "bonds_to_form": ["Si79–O99", "O102–H100", "O70–H103"], "bonds_to_break": ["O99–H100", "O102–H103", "Si79–O70"]}, "outcome": "Two saddles were found on the path.", "values": [{"quantity": "barrier", "definition": "The energy of saddle 2 less that of the adsorbed complex. It's the path's largest rise from a minimum to a later saddle. The path itself starts 1.16 eV above the latter, and no barrier between those two was calculated.", "eV": {"r²SCAN+rVV10": 2.47, "HSE06-D3(BJ)": 2.53, "rev-vdW-DF2": 2.34, "RPBE": 2.63, "ωB97M-V on a cluster": 2.5}, "agreement": "The slab's 3 methods with dispersion span 0.19 eV, or 8% of r²SCAN+rVV10's value.", "zero_point_term_to_add_eV": {"r²SCAN+rVV10": -0.01}}, {"quantity": "saddle's energy from the gas", "definition": "The energy of saddle 2 less that of the reactants apart. It's negative where the saddle lies below the gas's level.", "eV": {"r²SCAN+rVV10": 0.15, "HSE06-D3(BJ)": 0.37, "rev-vdW-DF2": 0.22, "RPBE": 1.32, "ωB97M-V on a cluster": 0.31}, "agreement": "The slab's 3 methods with dispersion agree on the sign, and span 0.22 eV, or 147% of r²SCAN+rVV10's value. RPBE, without dispersion, has the same sign as r²SCAN+rVV10.", "zero_point_term_to_add_eV": {"r²SCAN+rVV10": 0.2}}, {"quantity": "reverse barrier", "definition": "The energy of saddle 2 less that of the path's end. It's the largest such rise on the way back from the path's end.", "eV": {"r²SCAN+rVV10": 1.09, "HSE06-D3(BJ)": 1.17, "rev-vdW-DF2": 1.04, "RPBE": 1.2, "ωB97M-V on a cluster": 1.16}, "agreement": "The slab's 3 methods with dispersion span 0.13 eV, or 12% of r²SCAN+rVV10's value.", "zero_point_term_to_add_eV": {"r²SCAN+rVV10": 0.04}}, {"quantity": "adsorption energy", "definition": "The energy of the adsorbed complex less that of the reactants apart. It's negative where the gas binds, before it reacts. Only places near the reacting sites were searched.", "eV": {"r²SCAN+rVV10": -2.32, "HSE06-D3(BJ)": -2.16, "rev-vdW-DF2": -2.12, "RPBE": -1.31, "ωB97M-V on a cluster": -2.18}, "agreement": "The slab's 3 methods with dispersion agree on the sign, and span 0.20 eV, or 9% of r²SCAN+rVV10's value. RPBE, without dispersion, has the same sign as r²SCAN+rVV10.", "zero_point_term_to_add_eV": {"r²SCAN+rVV10": 0.22}}, {"quantity": "reaction energy", "definition": "The energy of the products apart less that of the reactants apart. It's negative where the step releases energy. The surface after was relaxed from this path's end, and may not be in its lowest form.", "eV": {"r²SCAN+rVV10": -0.48, "HSE06-D3(BJ)": -0.4, "rev-vdW-DF2": -0.45, "RPBE": 0.15, "ωB97M-V on a cluster": -0.42}, "agreement": "The slab's 3 methods with dispersion agree on the sign, and span 0.08 eV, or 17% of r²SCAN+rVV10's value. RPBE, without dispersion, has the opposite sign to r²SCAN+rVV10.", "zero_point_term_to_add_eV": {"r²SCAN+rVV10": 0.09}}, {"quantity": "reaction energy to the lowest product found", "definition": "The same equation's energy, to the lowest product of a separate search over sites and conformers, which a learned potential proposed and DFT relaxed. No path to that product was calculated. This case's series take this value. Its route or site: by a relay. In it O68 is bonded to H103 and Si62; Si79 is bonded to O94, O99, O70 and O96; O99 is bonded to H101 and Si79; H103 is bonded to O68.", "eV": {"r²SCAN+rVV10": -0.71, "HSE06-D3(BJ)": -0.67, "rev-vdW-DF2": -0.71, "RPBE": -0.27}, "agreement": "The slab's 3 methods with dispersion agree on the sign, and span 0.04 eV, or 6% of r²SCAN+rVV10's value. RPBE, without dispersion, has the same sign as r²SCAN+rVV10."}, {"quantity": "reaction energy before anything leaves", "definition": "The energy of the path's end less that of the reactants apart.", "eV": {"r²SCAN+rVV10": -0.93, "HSE06-D3(BJ)": -0.81, "rev-vdW-DF2": -0.81, "RPBE": 0.12, "ωB97M-V on a cluster": -0.84}, "agreement": "The slab's 3 methods with dispersion agree on the sign, and span 0.12 eV, or 13% of r²SCAN+rVV10's value. RPBE, without dispersion, has the opposite sign to r²SCAN+rVV10.", "zero_point_term_to_add_eV": {"r²SCAN+rVV10": 0.17}}, {"quantity": "desorption energy of what leaves", "definition": "The energy of the products apart less that of the path's end. It includes the surface's relaxation afterwards, and no barrier to it was searched for. In r²SCAN+rVV10 its surface after the step lies 0.23 eV above the lowest product found, so a better way to the gas may need up to that much less.", "eV": {"r²SCAN+rVV10": 0.45, "HSE06-D3(BJ)": 0.4, "rev-vdW-DF2": 0.37, "RPBE": 0.03, "ωB97M-V on a cluster": 0.42}, "agreement": "The slab's 3 methods with dispersion agree on the sign, and span 0.08 eV, or 18% of r²SCAN+rVV10's value.", "zero_point_term_to_add_eV": {"r²SCAN+rVV10": -0.08}}], "rate_constants": {"about": "log₁₀ of rates in s⁻¹ over one saddle at one site, by harmonic transition-state theory. Each takes its method's energies, and r²SCAN+rVV10's quantum vibrations of the atoms that the zero-point terms cover, with those under 50 cm⁻¹ raised to that. The spread is that of the methods with dispersion. It isn't the whole error, since tunnelling, other paths, anharmonic motion and the other atoms' entropy are left out. None is given where a barrier is too low for the theory, or from a molecule that the method binds by under 3kT. They haven't been checked against measurements, and aren't rates of growth or etching.", "tables": [{"of": "From the adsorbed complex over saddle 2. The molecule can desorb instead, so this doesn't rank gases by how readily they react. ", "rates": [{"celsius": 25, "log10_per_second": {"r²SCAN+rVV10": -28.6, "HSE06-D3(BJ)": -29.6, "rev-vdW-DF2": -26.4, "RPBE": -31.4, "ωB97M-V on a cluster": -29.1}, "spread_in_decades": 3.2}, {"celsius": 250, "log10_per_second": {"r²SCAN+rVV10": -10.6, "HSE06-D3(BJ)": -11.1, "rev-vdW-DF2": -9.3, "RPBE": -12.2, "ωB97M-V on a cluster": -10.9}, "spread_in_decades": 1.8}, {"celsius": 600, "log10_per_second": {"r²SCAN+rVV10": -1.0, "HSE06-D3(BJ)": -1.3, "rev-vdW-DF2": -0.2, "RPBE": -1.9, "ωB97M-V on a cluster": -1.2}, "spread_in_decades": 1.1}]}, {"of": "Backwards from the path's end over saddle 2. The molecule can desorb instead, so this doesn't rank gases by how readily they react.", "rates": [{"celsius": 25, "log10_per_second": {"r²SCAN+rVV10": -7.3, "HSE06-D3(BJ)": -8.8, "rev-vdW-DF2": -6.5, "RPBE": null, "ωB97M-V on a cluster": -8.5}, "spread_in_decades": 2.3}, {"celsius": 250, "log10_per_second": {"r²SCAN+rVV10": 0.6, "HSE06-D3(BJ)": -0.2, "rev-vdW-DF2": 1.1, "RPBE": null, "ωB97M-V on a cluster": -0.1}, "spread_in_decades": 1.3}, {"celsius": 600, "log10_per_second": {"r²SCAN+rVV10": 4.8, "HSE06-D3(BJ)": 4.3, "rev-vdW-DF2": 5.1, "RPBE": null, "ωB97M-V on a cluster": 4.4}, "spread_in_decades": 0.8}]}]}, "notes": ["The first search's path had its top at +0.15 eV from the reactants apart in r²SCAN+rVV10, and a saddle at which none of the step's bonds was clearly changing. So the search was repeated from another seed. That gave a path whose saddles and end reach -0.01 eV, and whose reaction energy, with any further reactions, is -0.43 eV. It was less sound or not clearly better, so this record gives the first. The first's reaction energy is -0.48 eV."], "states": {"about": "All of these are r²SCAN+rVV10's, unless a key names another method. An atom's number is its place in the cell, and a bonded neighbour is any atom within about 1.3 times the sum of the covalent radii, which at a saddle can be a mere contact. Energies count from the surface before the step, with any arriving gas far away. An imaginary wavenumber is from DFT's curvature along a direction that the optimiser's model gave, so its size is roughly a lower limit. Stiff vibrations are the harmonic ones above 1300 cm⁻¹, of the atoms around the reacting bonds alone. A slab's gap and edges are those of the whole thin slab at its k-points, surface states and underside included, so they aren't the material's own. Where a molecule has no bound empty level, its LUMO is a state of its box. The dipole is the whole cell's, and is positive where its positive end is on top. Bader's charges are from VASP's smooth valence density, in basins that critic2 found, and in tests lay up to 0.23 e from those of our DFT code (about 6% of Si's, and 10% of H's). ", "in_order": [{"state": "the surface before the step", "is": "a minimum", "lengths_Å": {"Si79–O70": 1.61}, "stiff_vibrations_per_cm": [3649, 3834], "bonded_neighbours_Å": {"O70": "Si79 1.61, Si72 1.64", "Si79": "O70 1.61, O68 1.63, O96 1.63, O94 1.64"}, "bader_charges_e": {"O70": -1.62, "Si79": 3.23}, "gap_eV": {"r²SCAN+rVV10": 6.0, "HSE06-D3(BJ)": 7.1}, "band_edges_from_the_vacuum_eV": {"r²SCAN+rVV10": {"highest_filled": -7.82, "lowest_empty": -1.82}, "HSE06-D3(BJ)": {"highest_filled": -8.76, "lowest_empty": -1.67}}, "dipole_e_Å": -0.25, "angles_deg": {"Si79–O70–Si72": 127}}, {"state": "the first arriving gas", "is": "a molecule of H₂O", "lengths_Å": {"O99–H100": 0.96}, "stiff_vibrations_per_cm": [1629, 3778, 3882], "bonded_neighbours_Å": {"O99": "H100 0.96, H101 0.96", "H100": "O99 0.96"}, "bader_charges_e": {"O99": -1.25, "H100": 0.62}, "homo_lumo_gap_eV": {"r²SCAN+rVV10": 7.19, "HSE06-D3(BJ)": 7.95}}, {"state": "the second arriving gas", "is": "a molecule of H₂O", "lengths_Å": {"O102–H103": 0.96}, "stiff_vibrations_per_cm": [1629, 3778, 3882], "bonded_neighbours_Å": {"O102": "H103 0.96, H104 0.96", "H103": "O102 0.96"}, "bader_charges_e": {"O102": -1.25, "H103": 0.62}, "homo_lumo_gap_eV": {"r²SCAN+rVV10": 7.19, "HSE06-D3(BJ)": 7.95}}, {"state": "the adsorbed complex", "is": "a minimum off the path, the lowest that was found with the gas whole, which may lie at another site", "energy_eV": -2.32, "lengths_Å": {"O102–H100": 1.46, "O99–H100": 1.04, "O102–H103": 0.98, "O99–Si71": 1.77, "H103–O80": 1.81}, "stiff_vibrations_per_cm": [1596, 1680, 2382, 3400, 3718, 3794, 3800, 3835], "bonded_neighbours_Å": {"Si71": "O65 1.68, O90 1.72, O66 1.74, O78 1.75, O99 1.77", "O80": "H97 0.98, Si75 1.64", "O99": "H101 0.96, H100 1.04, Si71 1.77", "H100": "O99 1.04", "O102": "H104 0.96, H103 0.98", "H103": "O102 0.98"}, "bader_charges_e": {"Si71": 3.25, "O80": -1.51, "O99": -1.42, "H100": 0.73, "O102": -1.31, "H103": 0.71, "sum over the atoms from the gas": 0.03}, "gap_eV": {"r²SCAN+rVV10": 5.54, "HSE06-D3(BJ)": 6.49}, "dipole_e_Å": 0.24, "other_bonds_since_the_reactants": "Si71–O99 formed"}, {"state": "the path's start", "is": "a minimum", "energy_eV": -1.15, "lengths_Å": {"Si79–O99": 3.44, "O102–H100": 1.76, "O70–H103": 3.03, "O99–H100": 0.99, "O102–H103": 0.97, "Si79–O70": 1.62}, "other_bonds_since_the_reactants": "O50–Si71 formed"}, {"state": "saddle 1", "is": "a saddle", "energy_eV": 0.02, "lengths_Å": {"Si79–O99": 1.78, "O102–H100": 1.03, "O70–H103": 1.18, "O99–H100": 1.55, "O102–H103": 1.25, "Si79–O70": 1.76}, "angles_deg": {"H100–O99–Si79": 106, "O70–Si79–O99": 88, "O99–H100–O102": 149, "H103–O102–H100": 87, "O102–H103–O70": 161, "Si79–O70–H103": 109}, "imaginary_wavenumber_per_cm": 399, "stiff_vibrations_per_cm": [1406, 1622, 1735, 2729, 3780, 3784, 3794, 3808], "bonded_neighbours_Å": {"O70": "H103 1.18, Si72 1.67, Si79 1.76", "Si79": "O94 1.68, O68 1.69, O96 1.71, O70 1.76, O99 1.78", "O99": "H101 0.96, Si79 1.78", "H100": "O102 1.03", "O102": "H104 0.97, H100 1.03, H103 1.25", "H103": "O70 1.18, O102 1.25"}, "bader_charges_e": {"O70": -1.56, "Si79": 3.24, "O99": -1.41, "H100": 0.68, "O102": -1.27, "H103": 0.66}, "gap_eV": {"r²SCAN+rVV10": 5.73, "HSE06-D3(BJ)": 6.86}, "dipole_e_Å": -0.45, "other_bonds_since_the_reactants": "O50–Si71 formed"}, {"state": "intermediate 1", "is": "a minimum", "energy_eV": 0.0, "lengths_Å": {"Si79–O99": 1.75, "O102–H100": 0.99, "O70–H103": 1.06, "O99–H100": 1.74, "O102–H103": 1.47, "Si79–O70": 1.79}, "other_bonds_since_the_reactants": "O50–Si71 formed"}, {"state": "saddle 2", "is": "a saddle", "energy_eV": 0.15, "lengths_Å": {"Si79–O99": 1.68, "O102–H100": 0.97, "O70–H103": 1.01, "O99–H100": 2.47, "O102–H103": 1.58, "Si79–O70": 1.92}, "angles_deg": {"H100–O99–Si79": 111, "O70–Si79–O99": 85, "O99–H100–O102": 119, "H103–O102–H100": 97, "O102–H103–O70": 171, "Si79–O70–H103": 113}, "stiff_vibrations_per_cm": [1330, 1624, 2897, 3711, 3719, 3798, 3815, 3821], "bonded_neighbours_Å": {"O70": "H103 1.01, Si72 1.66, Si79 1.92", "Si79": "O94 1.67, O96 1.68, O99 1.68, O68 1.70, O70 1.92", "O99": "H101 0.96, Si79 1.68", "H100": "O102 0.97", "O102": "H104 0.96, H100 0.97", "H103": "O70 1.01"}, "bader_charges_e": {"O70": -1.55, "Si79": 3.23, "O99": -1.49, "H100": 0.65, "O102": -1.24, "H103": 0.7}, "gap_eV": {"r²SCAN+rVV10": 5.32, "HSE06-D3(BJ)": 6.42}, "dipole_e_Å": -0.33, "other_bonds_since_the_reactants": "O50–Si71 formed"}, {"state": "the path's end", "is": "a minimum", "energy_eV": -0.93, "lengths_Å": {"Si79–O99": 1.61, "O102–H100": 0.97, "O70–H103": 0.97, "O99–H100": 2.85, "O102–H103": 4.99, "Si79–O70": 3.86}, "stiff_vibrations_per_cm": [1640, 3634, 3651, 3683, 3719, 3767, 3838], "bonded_neighbours_Å": {"O70": "H103 0.97, Si72 1.61", "Si79": "O99 1.61, O96 1.63, O68 1.63, O94 1.63", "O99": "H101 0.97, Si79 1.61", "H100": "O102 0.97", "O102": "H104 0.96, H100 0.97", "H103": "O70 0.97"}, "bader_charges_e": {"O70": -1.49, "Si79": 3.23, "O99": -1.5, "H100": 0.67, "O102": -1.28, "H103": 0.7}, "gap_eV": {"r²SCAN+rVV10": 5.77, "HSE06-D3(BJ)": 6.9}, "dipole_e_Å": -0.73, "other_bonds_since_the_reactants": "O50–Si71 formed"}, {"state": "the surface after the step", "is": "a minimum", "lengths_Å": {"Si79–O99": 1.6, "O70–H103": 0.97, "Si79–O70": 3.97}, "stiff_vibrations_per_cm": [3641, 3674, 3685, 3840], "bonded_neighbours_Å": {"O70": "H103 0.97, Si72 1.61", "Si79": "O99 1.60, O96 1.63, O68 1.64, O94 1.65", "O99": "H101 0.97, Si79 1.60", "H103": "O70 0.97"}, "bader_charges_e": {"O70": -1.49, "Si79": 3.23, "O99": -1.51, "H103": 0.7}, "gap_eV": {"r²SCAN+rVV10": 5.79, "HSE06-D3(BJ)": 6.91}, "band_edges_from_the_vacuum_eV": {"r²SCAN+rVV10": {"highest_filled": -7.82, "lowest_empty": -2.03}, "HSE06-D3(BJ)": {"highest_filled": -8.76, "lowest_empty": -1.85}}, "dipole_e_Å": -0.59, "other_bonds_since_the_reactants": "O50–Si71 formed"}, {"state": "the leaving gas", "is": "a molecule of H₂O", "lengths_Å": {"O102–H100": 0.96}, "stiff_vibrations_per_cm": [1632, 3777, 3880], "bonded_neighbours_Å": {"H100": "O102 0.96", "O102": "H104 0.96, H100 0.96"}, "bader_charges_e": {"H100": 0.63, "O102": -1.23}, "homo_lumo_gap_eV": {"r²SCAN+rVV10": 7.2, "HSE06-D3(BJ)": 7.96}}]}, "structures": {"about": "Positions in Å of the reacting groups and the atoms that hold them, with the vacuum along +z. The minima and saddles are r²SCAN+rVV10's. The slab is periodic in its plane, so two bonded atoms may be printed a cell apart.", "the path's start": "O68 11.50 6.04 13.07; O70 9.55 4.99 14.67; Si72 7.97 5.40 14.65; Si79 10.80 6.03 14.56; O94 11.92 5.64 15.66; O96 10.11 7.48 14.87; O99 12.17 3.01 15.48; H100 11.52 2.80 16.20; H101 11.74 2.65 14.70; O102 10.06 2.58 17.16; H103 9.43 2.52 16.42; H104 9.84 3.38 17.63", "saddle 1": "O68 11.54 5.98 13.17; O70 9.39 4.83 14.97; Si72 7.85 5.43 14.70; Si79 10.88 5.73 14.70; O94 11.53 6.19 16.18; O96 9.92 7.15 14.60; O99 11.76 4.19 14.89; H100 11.04 3.43 16.04; H101 11.74 3.62 14.12; O102 10.18 3.25 16.59; H103 9.59 4.01 15.79; H104 10.29 3.70 17.44", "saddle 2": "O68 11.54 6.10 13.13; O70 9.04 5.24 15.40; Si72 7.54 5.52 14.74; Si79 10.70 5.77 14.57; O94 11.61 6.07 15.93; O96 9.82 7.19 14.45; O99 11.01 4.12 14.49; H100 10.27 2.97 16.55; H101 10.37 3.44 14.28; O102 9.57 3.37 17.09; H103 9.15 4.49 16.07; H104 10.02 3.76 17.85", "the path's end": "O68 11.52 6.08 12.99; O70 7.14 6.68 15.56; Si72 6.75 5.52 14.51; Si79 10.70 5.78 14.38; O94 11.75 5.62 15.62; O96 9.79 7.11 14.66; O99 9.80 4.46 14.23; H100 9.99 2.66 16.43; H101 10.15 3.64 14.60; O102 10.89 3.01 16.45; H103 8.06 7.00 15.49; H104 11.46 2.24 16.57"}, "notes_on_the_results": {"doubts": ["The path's start lies 1.16 eV above the adsorbed complex. No path up to it was converged, so a higher saddle may lie there.", "At saddle 2 none of the step's own bonds is clearly forming or breaking: each is either well beyond a bond's length or little changed by the unstable mode, in which H101 moves most. So it's either a very loose saddle or that of another motion on the way, such as a group's turning. Values that rest on it are this path's, and a better path may lie lower.", "In the adsorbed complex a molecule is bonded to Si71, away from the reacting bond. The gas binds there by 2.32 eV in r²SCAN+rVV10, so much of a barrier that counts from there may be its release."]}, "run_times": ["search for the lowest product with the learned potential PET-MAD and D3(BJ), 3 runs (98 to 104 atoms): 503 to 558 s each on 16 vCPUs (Intel Xeon).", "relaxations with the learned potential PET-MAD and D3(BJ) (98 atoms): 496 s on 8 vCPUs (AMD EPYC).", "search for the step's paths with the learned potential PET-MAD and D3(BJ), 2 runs (104 atoms): 5,336 to 17,316 s each on 16 vCPUs (AMD EPYC).", "starts for a second search with the learned potential PET-MAD and D3(BJ), 2 runs (104 atoms): 333 to 395 s each on 8 vCPUs (AMD EPYC).", "searches for saddles and their ends with a learned potential, and not DFT, 2 runs (104 atoms): 215 to 234 s each on one shared H100.", "single points on a second search's paths with the learned potential PET-MAD and D3(BJ), 2 runs (104 atoms): 175 to 251 s each on 4 vCPUs (AMD EPYC, Intel Xeon).", "first guesses at the step's saddles with the learned potential PET-MAD and D3(BJ) (101 atoms): 259 s on 16 vCPUs (Intel Xeon).", "relaxations with a learned potential, and not DFT (101 atoms): 27 s on one shared H100.", "checks of the proposed structures with the learned potential PET-MAD and D3(BJ) (101 atoms): 17 s on 8 vCPUs (Intel Xeon).", "search for adsorbed complexes with the learned potential PET-MAD and D3(BJ), 2 runs (104 atoms): 788 to 804 s each on 16 vCPUs (AMD EPYC, Intel Xeon).", "single points of a molecule or a capped cluster in HSE06-D3(BJ), ωB97M-V, r²SCAN+rVV10, in a triple-zeta basis, in PySCF, 6 runs (30 to 36 atoms): 254 to 554 s each on 16 vCPUs (AMD EPYC, Intel Xeon).", "single points of a molecule or a capped cluster in HSE06-D3(BJ), ωB97M-V, r²SCAN+rVV10, in a triple-zeta basis, in PySCF, 2 runs (3 atoms): 9 to 12 s each on 8 vCPUs (AMD EPYC, Intel Xeon)."]}